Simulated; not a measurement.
{"formula": "Ca2Au3In4", "space_group": "Pnma", "property": "Bader charges", "method": {"name": "r²SCAN, with Bader's analysis of the density", "program": "our DFT code", "known_error": "In our tests on over 100 crystals, our DFT code's and VASP's mean charges of an element differed by 0.01 e in the median, and by about 0.3 e at most, in perchlorates, where our DFT code's match a calculation with all the electrons."}, "notes": ["Sites are numbered by element in the order of the structure's list, and are given only where an element's atoms differ by 0.05 e or more.", "A Bader charge is not an oxidation state: in a salt it's usually smaller, and in an alloy it also counts how the atoms share the space.", "Our own script averages the atoms' charges, and gives any maximum of the density on a bond between two like atoms of a non-metal or metalloid to those atoms.", "Electrons between the atoms, as in an electride, count as an atom's unless the density has a maximum there.", "The values leave out spin–orbit coupling."], "values": {"mean_charges_e": {"Ca": 1.44, "Au": -1.31, "In": 0.26}, "charges_of_unlike_sites_e": {"Ca1": 1.41, "Ca2": 1.48, "In1": 0.29, "In2": 0.24, "In3": 0.23, "In4": 0.27}, "mean_basin_volumes_Å3": {"Ca": 14.8, "Au": 30.2, "In": 22.7}}, "structure": {"cell": {"a": 14.773, "b": 4.475, "c": 12.754}, "sites": [["Ca", "4c", 0.018, 0.25, 0.2133], ["Ca", "4c", 0.2905, 0.25, 0.0845], ["Au", "4c", 0.1211, 0.25, 0.4168], ["Au", "4c", 0.1308, 0.25, 0.7471], ["Au", "4c", 0.3761, 0.25, 0.578], ["In", "4c", 0.0051, 0.25, 0.5872], ["In", "4c", 0.0719, 0.25, 0.9603], ["In", "4c", 0.3026, 0.25, 0.3686], ["In", "4c", 0.3208, 0.25, 0.7828]], "relaxed_in": "r²SCAN", "starting_structure": "a measured one from the Crystallography Open Database"}, "ground_state": {"method": "r²SCAN", "program": "our DFT code", "energy_above_hull_meV_per_atom": 0, "magnetic_order": "none"}, "run_times": {"this_property": ["Our DFT code, r²SCAN single point with Bader charges (36 atoms, 108 k-points): 71 s on 16 vCPUs (AMD EPYC)."]}}